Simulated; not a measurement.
{"material": "amorphous Zr₀.₆Hf₀.₄O₂ on SiGe", "family": "amorphous insulators on silicon, germanium and other cubic channels", "design": {"channel": "SiGe", "host": "Zr", "guest": "Hf", "share": 0.4, "nitrogen": 0}, "what": "band alignment of amorphous Zr₀.₆Hf₀.₄O₂ and SiGe(001), as the mean of 10 stacks", "method": "A stack is periodic, with two abrupt interfaces on SiGe(001), and has no native oxide, interlayer, hydrogen or fixed charge. The insulator has just enough extra anions to take the electrons of the faces' cut bonds. The channel is an unstrained, ordered cell of eight atoms, and not a random alloy. The insulator was melted and quenched between the faces by the learned potential PET-MAD, with every mass set to 25 u, under restraints that keep the channel whole, its back bonds free of anions, the anions apart and the film unpolarised. Then r²SCAN relaxed it for up to about eight steps at one k-point, with the channel's inner planes held, and lined up the two sides by the potentials at their atoms. The insulator's edges are medians over 6 cells of the glass alone, which PET-MAD quenched and r²SCAN relaxed. They are from PBE0 with 1/ε∞ of exact exchange, in one snapshot of PET-MAD's zero-point and 300 K vibrations. The channel's edges are HSE06's at r²SCAN's lattice, with the valence edge raised as spin–orbit coupling raises r²SCAN's. The code is our DFT code, but for the channel's lattice and spin–orbit shift and the glass's ε∞, which are VASP's. The optical permittivity is from r²SCAN in VASP.", "check_against_measurements": {"summary": "This method failed its check, against internal photoemission from one group on 12 channels and photoemission from seven groups on silicon. Between channels, a change in the insulator's conduction edge over the channel's valence edge was 0.68 eV off (root mean square), where 0.5 was allowed and predicting no change gives 0.70. A change of insulator was 0.69 eV off for electrons, against 0.64, and 0.87 for holes, against 0.92. Without silica, both were about twice as far off as predicting no change. Against internal photoemission, the conduction edges of insulators other than silica lay 0.5 eV too low on silicon, on average, and 0.5 eV too high on germanium. Barriers for holes were 0.7 eV too high on average, and Al₂O₃'s and HfO₂'s on silicon 0.9 to 2.3 eV too high. Nine of the alloy channels weren't compared, SiGe among them. The channel's gap, which the barrier for electrons subtracts, is unchecked, as are the density, the permittivity and the bonds.", "properties": {}}, "caveats": ["The potential feels no long-range field, and it sets where the ions near the interface end up, and so the interface's dipole. Melting eight pairs again in r²SCAN moved their mean barriers by up to 0.7 eV, and the standard errors leave that out.", "A stack has a gap if r²SCAN gives it over 0.3 eV at its one k-point. The others are averaged in, and the mean is unsound if they are the majority.", "By our own rule, a cell is partly crystallised if its cations' strongest Bragg peak is over half a perfect crystal's. Glassy ones have 0.15 to 0.4 of it, and some lie between.", "The hybrid's gaps of these glasses can miss those of real films by about 2 eV either way. Silica's is 9.9 eV against a measured 8.9 (Afanas'ev and Stesmans, 2000)."], "percent_of_stacks_with_a_gap": 70.0, "channel_gap_ev": 0.881, "values": {"electron_barrier_ev": 1.736, "hole_barrier_ev": 3.017, "insulator_gap_ev": 5.633, "density_g_cm3": 6.857, "optical_permittivity": 4.459}, "standard_errors_of_sampling": {"electron_barrier_ev": 0.11, "hole_barrier_ev": 0.109, "insulator_gap_ev": 0.063, "density_g_cm3": 0.102, "optical_permittivity": 0.059}, "standard_deviation_between_stacks_ev": 0.31, "with_the_glass_edges_from": {"r2scan": {"electron_barrier_ev": 1.218, "hole_barrier_ev": 2.154}, "hse06": {"electron_barrier_ev": 1.596, "hole_barrier_ev": 2.862}, "dielectric_dependent_pbe0_at_rest": {"electron_barrier_ev": 1.874, "hole_barrier_ev": 3.083}}, "partly_crystallised_but_counted_with_the_rest": {"stacks": "0 of 10", "cells_of_the_glass": "0 of 6"}, "definitions": "The barrier for holes is the channel's valence edge less the insulator's, and that for electrons is the insulator's conduction edge less the channel's. By our own rule, the glass's valence edge passes over one filled level for every 20 anions, which in oxides usually puts it 0.2 to 0.7 eV under the highest, and with nitrogen can put it further. Its conduction edge passes over up to as many empty levels that are spread over fewer than ten atoms.", "run_times": ["r²SCAN and HSE06 on the channel's crystal in our DFT code (8 atoms): 40 s on 16 vCPUs (AMD EPYC).", "melt, quench and vibrations of the glass with PET-MAD, 6 runs (99 atoms): 1,718 to 1,877 s each on 4 vCPUs (AMD EPYC).", "r²SCAN relaxation of the glass in our DFT code, 6 runs (99 atoms): 141 to 843 s each on 16 vCPUs (AMD EPYC, Intel Xeon).", "levels of the glass in our DFT code, once with HSE06 and twice with dielectric-dependent PBE0, 6 runs (99 atoms): 269 to 452 s each on 16 vCPUs (AMD EPYC).", "melt and quench of the insulator on the channel with PET-MAD, 10 runs (224 atoms): 960 to 1,468 s each on 16 vCPUs (AMD EPYC).", "r²SCAN relaxation of the stack in our DFT code, 10 runs (224 atoms): 193 to 533 s each on 16 vCPUs (AMD EPYC, Intel Xeon)."]}